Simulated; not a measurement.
{"formula": "Cu2Mg3(AsO4)3", "space_group": "C2/c", "property": "magnetic ground state among collinear orders", "method": {"name": "r²SCAN+U (U = 3 eV on Cu)", "program": "dft", "known_error": "It can choose the wrong order, or give one to a crystal that really has none, and on three antiferromagnets of divalent Cu in our tests, r²SCAN with a U made the strongest coupling 1.3 to 1.9 times the measured one. Its competing phases and elements may have used any of our builds. Put on one zero, their energies agreed within 0.13 meV per atom in nine of ten, but about one magnetic run in fifty ended in another state."}, "notes": ["The moments are spins alone, and a site's is that within a sphere whose radius is about 0.4 of its atom's shortest bond.", "A label such as Cu2 counts that element's sites, in the structure's order.", "In our tests on ten oxides and oxychlorides of divalent Cu, the gap in r²SCAN with a U missed measured ones by 0.4 eV on average, and was from 1.0 too narrow to 0.4 too wide."], "caution": "Some of these results are doubtful; see the notes after them.", "values": {"magnetic_order": "antiferromagnetic", "kind_of_order_is_decided_in_this_method": false, "net_moment_μB_per_formula_unit": 0.0, "site_moments_μB": {"Cu2": [0.71, -0.71], "O2": [0.07, -0.07], "O3": [0.05, -0.05]}, "list_of_orders": [{"order": "the ground state's order (spins opposed in all of the Cu2–Cu2 pairs at 3.36 Å and all at 8.48 Å)", "energy_meV_per_magnetic_atom": -0.4}, {"order": "spins opposed in all of the Cu2–Cu2 pairs at 3.36 Å and half at 8.48 Å", "energy_meV_per_magnetic_atom": -0.3}, {"order": "spins opposed in all of the Cu2–Cu2 pairs at 3.36 Å and none at 8.48 Å", "energy_meV_per_magnetic_atom": -0.3}, {"order": "spins opposed in half of the Cu2–Cu2 pairs at 3.36 Å and half at 8.48 Å", "energy_meV_per_magnetic_atom": -0.2}, {"order": "parallel spins", "energy_meV_per_magnetic_atom": 0}]}, "structure": {"cell": {"a": 11.939, "b": 12.861, "c": 6.71, "beta": 112.87}, "sites": [["Cu", "4a", 0, 0, 0], ["Cu", "4e", 0, 0.4975, 0.25], ["Mg", "4e", 0, 0.7424, 0.25], ["Mg", "8f", 0.2133, 0.1574, 0.62], ["As", "4e", 0, 0.2882, 0.25], ["As", "8f", 0.2328, 0.1175, 0.1234], ["O", "8f", 0.0365, 0.2186, 0.4781], ["O", "8f", 0.107, 0.3812, 0.2656], ["O", "8f", 0.1152, 0.3907, 0.8155], ["O", "8f", 0.162, 0.1726, 0.8792], ["O", "8f", 0.1712, 0.0025, 0.6123], ["O", "8f", 0.2156, 0.1889, 0.3193]], "relaxed_in": "r²SCAN+U (U = 3 eV on Cu)", "starting_structure": "a calculated one from the Materials Project"}, "ground_state": {"method": "r²SCAN+U", "program": "dft", "energy_above_hull_meV_per_atom": 0}, "notes_on_the_results": {"notes": ["By their coarse meshes of k-points, the list's energies can be several meV off.", "The lowest orders that were compared lie within 1 meV per magnetic atom of each other, so in this method the crystal would order only below about 10 K, if at all, unless other pairs of spins couple more strongly.", "The magnetic order is undecided, since the lowest states are too close to rank with confidence. One of them has a net moment of 1.0 μB per formula unit, and the values are for another. Spins are opposed in all of the Cu2–Cu2 pairs at 3.36 Å. The spins form alternating (001) layers, 3.1 Å apart.", "This is the lowest state found from ten collinear starts. The list's distances and energies, per magnetic atom, are from rougher runs with fewer k-points, on the structure relaxed from parallel spins. With the full k-points, and relaxed only where that promised a gain, this state lies 0.4 meV per magnetic atom below parallel spins. Relaxing this order promised next to no gain, so its structure is the one to which the parallel start relaxed. The list leaves out further states, from −0.2 up. The atoms that count as magnetic here are half of the Cu.", "The electrons with a U may settle in several states, and this is the lowest that a search found in this cell."]}}